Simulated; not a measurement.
{"formula": "Pb4O(BO3)(PO4)", "space_group": "P2_1/c", "property": "point defect", "of": {"defect": "S on O's site", "site": ["O", "4e", 0.2098, 0.7202, 0.1639]}, "method": {"name": "DD-RSH-CAM supercell at one k-point, with the atoms held where r²SCAN left them after a search in PBEsol, and corrected for its size", "program": "VASP 6.6.1, with our DFT code for the band gap and the permittivities, and pydefect 0.10.1 for the correction"}, "notes": ["In our tests on nine oxides of Zn, Cd or main-group metals, DD-RSH-CAM's gap was always wider than the measured one, by 0.7 eV on average. So this gap may be too wide, and levels may lie nearer one edge or both than is given.", "The remaining notes are on the crystal's structure and ground state.", "The gap in r²SCAN is typically 20 to 30% too narrow, by our tests.", "With spin–orbit coupling a gap in r²SCAN is usually too narrow, so it needn't be nearer the real one than the gap without."], "caution": "Some of these results are doubtful; see the notes after them.", "values": {"host_band_gap_eV": 4.81, "stable_charges": null, "transition_levels": [{"charges": "+4/+2", "above_valence_band_eV": 1.39, "below_conduction_band_eV": 3.42}, {"charges": "+2/0", "above_valence_band_eV": 1.53, "below_conduction_band_eV": 3.28}, {"charges": "0/-2", "above_valence_band_eV": null, "below_conduction_band_eV": null}]}, "structure": {"cell": {"a": 10.202, "b": 7.029, "c": 13.004, "beta": 112.93}, "sites": [["Pb", "4e", 0.0465, 0.1966, 0.4247], ["Pb", "4e", 0.2594, 0.0086, 0.7938], ["Pb", "4e", 0.2724, 0.5085, 0.7688], ["Pb", "4e", 0.3662, 0.7278, 0.0674], ["B", "4e", 0.0398, 0.7396, 0.3585], ["P", "4e", 0.3974, 0.2503, 0.1031], ["O", "4e", 0.0251, 0.126, 0.5983], ["O", "4e", 0.0347, 0.0973, 0.2123], ["O", "4e", 0.1851, 0.7484, 0.8859], ["O", "4e", 0.2098, 0.7202, 0.1639], ["O", "4e", 0.2941, 0.0821, 0.0917], ["O", "4e", 0.3242, 0.1093, 0.5055], ["O", "4e", 0.4323, 0.1417, 0.7141], ["O", "4e", 0.4627, 0.6767, 0.4022]], "relaxed_in": "r²SCAN", "starting_structure": "a measured one from the Crystallography Open Database"}, "ground_state": {"method": "r²SCAN", "program": "our DFT code", "energy_above_hull_meV_per_atom": 0, "magnetic_order": "none"}, "notes_on_the_results": {"notes": ["Charges from +4 to −2 were calculated, in a supercell of 112 atoms whose images lie 12.4 Å apart. There, at one mean-value k-point, away from Γ, VASP relaxed 32 defect structures with PBEsol, and then, with r²SCAN, the best at each charge that the defect held. A relaxation stops, often at its first step in the second functional, once it is predicted to gain under 4 meV more in the first or 8 meV in the second, and that gain is counted. One that runs out of steps may have up to 50 meV left. The size correction (after Kumagai and Oba) uses a static permittivity of 20 to 33 by axis. Of three sites it is on the one that is lowest at a charge of 0, by 0.64 and 0.90 eV in PBEsol. Its other charges were started only there, and on another site its levels may differ. Of the eight sites that O has, only three were calculated.", "VASP then ran DD-RSH-CAM on eight of the defect's structures and on the perfect cell, with the atoms held. Those are the states that were stable in r²SCAN or might become so, and the hybrid hasn't tested any other charge. The valence-band top is the perfect cell's highest level, moved by r²SCAN's step from its k-point to the true top, and the gap of 4.8 eV is DD-RSH-CAM's by our DFT code. These values leave out spin–orbit coupling, which narrows the ground state's gap by 0.23 eV. DD-RSH-CAM's share of exact exchange falls from 100% at short range to 22% at long range, which is the inverse of the crystal's electronic permittivity, and is half way between at 0.4 Å.", "The study in r²SCAN has these doubts. At a charge of −2, but for the move of the conduction-band bottom to HSE06's, electrons are bound hardly more deeply than in the perfect crystal, if at all, and may lie on the host. So that charge isn't counted. Whether a charge more negative than 0 is stable isn't known, since that turns on an energy that this method can't give. The hybrid ran only on its structures, so a level beside a charge of −2 isn't settled here either.", "As the Fermi level rises through the gap, the defect's charge seems to go from +4 to +2, then 0, then −2. (+4/+2) lies 1.39 eV above the valence-band top and 3.42 eV below the conduction-band bottom. It takes more than one electron at once (negative U), and there the charge +3 lies 0.26 eV higher. (+2/0) lies 1.53 eV above the valence-band top and 3.28 eV below the conduction-band bottom. It takes more than one electron at once (negative U), and there the charge +1 lies 0.45 eV higher. (0/−2) isn't settled, and came out 3.98 eV above the valence-band top and 0.82 eV below the conduction-band bottom. It takes more than one electron at once (negative U), and there the charge −1 lies 0.36 eV higher.", "Counting from the valence-band top, the study from r²SCAN's energies, in HSE06's gap of 3.9 eV, has (+4/+2) at 0.73 eV; (+2/0) at 0.86 eV; (0/−2) at 3.32 eV. That puts (+4/+2) 3.18 eV, (+2/0) 3.05 eV and (0/−2) 0.59 eV below HSE06's conduction-band bottom. Not all of that study's levels are settled.", "At a charge of 0, it has 4 Pb at 2.57 to 2.69 Å and 2 O at 3.05 to 3.12 Å, where O had 4 Pb at 2.24 to 2.42 Å and 2 O at 2.95 to 2.99 Å. At a charge of −2, it has 4 Pb at 2.56 to 2.68 Å and 2 O at 3.08 to 3.12 Å, where O had 4 Pb at 2.24 to 2.42 Å and 2 O at 2.95 to 2.99 Å, and 2 Pb atoms have moved 0.9 Å off their sites. At a charge of +2, it has 1 O at 1.72 Å, where O had 4 Pb at 2.24 to 2.42 Å (of which 4 Pb are now 2.80 to 4.51 Å away), and lies 2.1 Å off the site, and 3 O atoms have moved 0.6 to 0.7 Å off their sites. At a charge of +4, it has 1 O at 1.67 Å, where O had 4 Pb at 2.24 to 2.42 Å (of which 4 Pb are now 3.12 to 5.10 Å away), and lies 2.6 Å off the site, and 5 O atoms have moved 0.6 to 0.7 Å off their sites.", "At a charge of +3, DD-RSH-CAM leaves a force of 1.7 eV/Å, net of any in the perfect cell, on an atom of a localised state that misses being stable by 0.26 eV, so that state might gain up to some tenths of an eV by relaxing.", "At a charge of +2 and +4 it has moved so far that it is really an interstitial beside a vacancy. An electron that might trap itself beside it wasn't sought. Only the nearest neighbours are listed, so longer bonds may be left out.", "The remaining notes are on the crystal's structure and ground state.", "The ground state's band edges weren't searched for again with spin–orbit coupling, so its gap with that may be too wide."], "on_the_method": {"known_error": "This sort of defect wasn't checked systematically, but donors' levels deeper than 0.1 eV were 0.4 eV from measured ones on average, and anion vacancies' 0.2 eV."}}, "run_times": {"this_property": ["Our DFT code, r²SCAN DFPT permittivity and Born charges with their ground state (56 atoms, 12 k-points, further k-points of its own for the field's response): 81 s on 16 vCPUs (Intel Xeon).", "Our DFT code, RPA@r²SCAN dielectric matrix at one q-point with its ground state (56 atoms, 2 k-points, 3,583 empty bands, 100 eV screening cutoff): 18 min on 16 vCPUs (Intel Xeon).", "Our DFT code, DD-RSH-CAM single point (56 atoms, 9 k-points): 6.5 min on 32 vCPUs (Intel Xeon).", "Our DFT code, DD-RSH-CAM's screened stand-in single point with band energies (56 atoms, 9 k-points, bands at 1 k-point): 4.5 min on 32 vCPUs (Intel Xeon).", "Our DFT code, r²SCAN single point (56 atoms, 12 k-points): 13 s on 16 vCPUs (Intel Xeon).", "Our DFT code, HSE06 single point with band energies (56 atoms, 9 k-points, bands at 1 k-point): 5.0 min on 32 vCPUs (Intel Xeon).", "Our DFT code, r²SCAN single point with band energies (56 atoms, 24 k-points, bands at 4 k-points): 12 s on 16 vCPUs (AMD EPYC).", "Our DFT code, r²SCAN DFPT Γ-point phonons, permittivity and Born charges with their ground state (56 atoms, 12 k-points, further k-points of its own for the field's response): 3.5 min on 16 vCPUs (AMD EPYC).", "pydefect, finite-size charge corrections, 47 runs: 2 to 10 s each on 4 vCPUs, summing to 2.2 min.", "Its runs, timed or not, include those on the perfect crystal, and the semilocal search for the defect's structures."]}}